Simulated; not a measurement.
{"formula": "BaZnF4", "space_group": "Cmc2_1", "property": "the thermal expansion, the Grüneisen parameter, and the volume and bulk modulus when warm", "method": {"name": "quasi-harmonic phonons, starting from the crystal as relaxed in r²SCAN", "program": "The DFT code; the learned potential PET-OMAD; the learned potential PET-MAD; the learned potential PET-OMat", "settings": {"functional": "r2SCAN", "axes": false}, "run_in": "r²SCAN", "by_quantity": ["bulk modulus: r²SCAN, Reuss's bound at 300 K", "Grüneisen parameter: r²SCAN, quasi-harmonic to first order, at 300 K", "heat capacity: r²SCAN, quasi-harmonic to first order, at constant pressure, with the electrons' part, if any, at 300 K", "linear thermal expansion: r²SCAN, quasi-harmonic to first order, at 300 K; a mean over directions"], "in_general": "Phonons at a few wavevectors are calculated with the crystal pulled and pushed, after relaxing it in the chosen functional. Grüneisen's relation gives the expansion, at the volume of 0 K. Further anharmonicity and magnetic disorder are left out. For 50 simple crystals at 300 K, PBEsol and r²SCAN were typically 5–10% off measurement, and one time in ten a quarter off (Adachi, 2009; Corruccini and Gniewek, 1961; others). The DFT code gives the forces and stresses. Our own scripts take the compliance and the phonons by finite differences, and sum over the modes. Learned potentials, on structures that they relaxed, usually guide the choice of wavevectors and swelling.", "caveats": ["Learned potentials only chose its wavevectors and screened its stability.", "Here the full approximation takes each frequency as a straight line in the strain. In our test on seven cubic crystals, a fifth to a third of its rise over the first-order value came from that simplification.", "This first-order formula was chosen here over the full quasi-harmonic one because it matched measured expansions better, and this crystal may have been among those compared."]}, "caution": "Some of these results are doubtful; see the notes after them.", "structure": {"cell": {"a": 4.212, "b": 14.5, "c": 5.822}, "sites": [["Ba", "4a", 0, 0.1464, 0], ["Zn", "4a", 0, 0.4121, 0.0375], ["F", "4a", 0, 0.0779, 0.5483], ["F", "4a", 0, 0.3012, 0.2396], ["F", "4a", 0, 0.3311, 0.7672], ["F", "4a", 0, 0.4718, 0.3612]], "relaxed_in": "r²SCAN", "starting_structure": "a measured one from the Crystallography Open Database"}, "values": {"mean_linear_thermal_expansion_at_300_K_by_r²SCAN_in_10⁻⁶/K": 18.1, "mean_linear_thermal_expansion_from_300_to_1000_K_by_r²SCAN_in_10⁻⁶/K": null, "mean_Grüneisen_parameter_at_300_K_by_r²SCAN": 1.24, "thermal_pressure_coefficient_at_300_K_by_r²SCAN_in_MPa/K": 3.09, "Reuss_bulk_modulus_at_300_K_by_r²SCAN_in_GPa": "55.6 (and 57.7 at 0 K without vibrations)", "heat_capacity_at_constant_pressure_at_300_K_by_r²SCAN_in_J/(K·mol_of_atoms)": 22.9, "volume_at_300_K_with_vibrations_by_r²SCAN_in_Å³_per_atom": "15.11 (and 14.82 without them)", "mean_linear_thermal_expansion_at_300_K_in_the_full_quasi-harmonic_approximation_by_r²SCAN_in_10⁻⁶/K": 20.1, "share_of_the_positive_part_of_the_expansion_at_300_K_that_modes_with_a_negative_Grüneisen_parameter_cancel_by_r²SCAN_in_%": 0}, "notes_on_the_results": {"notes": ["Thermal expansion, quasi-harmonic to first order, in the DFT code with r²SCAN. The phonons are frozen waves at 2 special wavevectors, in supercells of up to 48 atoms, with the crystal pulled and pushed by up to 0.8%. As a check, a set that samples the zone more coarsely (one special wavevector, in a supercell of 48 atoms) gives a mean coefficient of 17.2 × 10⁻⁶/K and a mean Grüneisen parameter of 1.18. Both sets were chosen by the learned potentials PET-MAD and PET-OMat, which give 28.5 and 20.4 × 10⁻⁶/K for the mean coefficient, on structures that the potentials relaxed and DFT didn't.", "At 300 K the mean linear coefficient is 18.1 × 10⁻⁶/K. The mean coefficient is 11.4 at 100 K, 16.3 at 200 K, 18.9 at 400 K, 19.3 at 500 K and 19.6 at 700 K. By 1000 K its mean length has changed by over 1.7%, beyond which this first-order theory isn't trusted. At face value, and if the crystal stays solid, it gives 19.8 at 1000 K, 19.9 at 1300 K and an average of 19.4 from 300 to 1000 K, which isn't counted as a result. The modes and the stiffness are kept as at 0 K, so a real crystal's coefficient usually rises further when hot.", "At 300 K the coefficient is the mean Grüneisen parameter, 1.24, times the heat capacity, 2.49 J/(K cm³), over three times the bulk modulus, 56.8 GPa by Reuss's bound, all at the volume that zero-point motion gives at 0 K. The first two multiply to the thermal pressure coefficient, by which the pressure rises at fixed volume: 3.09 MPa/K. The full quasi-harmonic approximation, which lets the crystal soften as it swells, gives 20.1 × 10⁻⁶/K, and in insulators tends to overshoot. Here the full approximation takes each frequency as a straight line in the strain. In our test on seven cubic crystals, a fifth to a third of its rise over the first-order value came from that simplification.", "The lowest third of the modes, at 92 cm⁻¹ on average and with 43% of their kinetic energy on Ba, have a Grüneisen parameter of 1.55, and add 8.2 × 10⁻⁶/K to the mean coefficient. For the middle third (199 cm⁻¹, 74% on F) those are 0.93 and 4.7, and for the highest (351 cm⁻¹, 89% on F) 1.21 and 5.2. In the coarser set of wavevectors the parameters differ from these by up to 0.13, and the frequencies by up to 4%. No mode at these wavevectors has a negative Grüneisen parameter.", "Zero-point motion changes the static crystal's volume by +0.85%, and warming to 300 K by a further +1.15%, which makes 15.11 Å³ per atom. That takes the bulk modulus from the static crystal's 57.7 GPa to 55.6. The heat capacity at 300 K is 22.4 J/(K·mol of atoms) at constant volume, and 22.9 at constant pressure.", "The calculated modes' frequencies follow, in cm⁻¹ at the volume of 0 K, with each one's Grüneisen parameter under an even pressure in brackets. At q = (0, 1/2, 1/4), which stands for 50.0% of the zone: 34 (1.83), 47 (0.72), 54 (1.62), 70 (1.67), 73 (1.02), 75 (1.89), 84 (1.01), 101 (1.61), 107 (0.49), 108 (0.65), 134 (0.46), 146 (0.86), 157 (1.58), 165 (1.04), 170 (0.34), 180 (0.53), 190 (0.96), 191 (0.84), 196 (0.73), 201 (0.84), 206 (1.01), 220 (0.33), 244 (0.53), 244 (2.03), 249 (1.96), 258 (0.66), 295 (1.17), 300 (1.50), 324 (0.83), 336 (0.82), 340 (1.17), 373 (1.37), 405 (1.45), 424 (1.36), 466 (1.30), 483 (1.26). At q = (1/2, 0, 1/4), which stands for 50.0% of the zone: 27 (11), 38 (4.28), 76 (0.85), 80 (1.00), 99 (1.41), 102 (0.18), 112 (0.61), 113 (0.57), 121 (0.77), 123 (0.88), 140 (0.96), 152 (1.03), 160 (0.81), 163 (0.59), 178 (1.15), 183 (1.23), 184 (0.57), 192 (0.98), 211 (0.35), 212 (0.95), 227 (1.93), 231 (1.31), 237 (0.80), 244 (0.83), 256 (0.60), 256 (1.11), 273 (0.93), 278 (1.26), 314 (1.07), 323 (1.03), 337 (1.40), 360 (1.69), 394 (1.61), 420 (1.44), 461 (1.16), 490 (1.16). Here q is in the reciprocal axes of the conventional cell.", "In DFT the crystal is stable at the wavevectors that were calculated, near the volume that zero-point motion gives it. It is stable throughout the zone in the learned potentials PET-MAD and PET-OMat, on structures that the potentials relaxed and DFT didn't. But in the learned potential PET-OMAD, which relaxes the structure in place of DFT, the crystal has an imaginary mode of 18i cm⁻¹ at rest or under a slight strain. None of the distortions that DFT tried, frozen in with nothing relaxed, lowers its energy noticeably. If it has a very soft mode after all, DFT's wavevectors miss what that adds. Left out are defects, melting and other changes of phase, and any anharmonicity beyond the modes' shift with strain."], "on_the_method": {"caveats": ["In DFT the crystal is stable at the wavevectors that were calculated, near the volume that zero-point motion gives it. It is stable throughout the zone in the learned potentials PET-MAD and PET-OMat, on structures that the potentials relaxed and DFT didn't. But in the learned potential PET-OMAD, which relaxes the structure in place of DFT, the crystal has an imaginary mode of 18i cm⁻¹ at rest or under a slight strain."]}}, "run_times": {"this_calculation": ["The learned potential PET-OMAD, relaxation, and quasi-harmonic phonons in supercells (12-atom unit cell): 41 s on 4 vCPUs (Intel Xeon).", "The learned potential PET-MAD, relaxation, and quasi-harmonic phonons in supercells (12-atom unit cell): 57 s on 4 vCPUs (Intel Xeon).", "The learned potential PET-OMat, relaxation, and quasi-harmonic phonons in supercells (12-atom unit cell): 38 s on 4 vCPUs (Intel Xeon).", "The learned potential PET-MAD, search for soft phonons and shears in small supercells, with nothing relaxed (12-atom unit cell, 6 irreducible q-points): 41 s on 4 vCPUs (Intel Xeon).", "The learned potential PET-OMat, search for soft phonons and shears in small supercells, with nothing relaxed (12-atom unit cell, 6 irreducible q-points): 31 s on 4 vCPUs (Intel Xeon).", "r²SCAN single point, 126 runs: from 9 s (24 atoms, 112 k-points) to 82 s (48 atoms, 18 k-points) on 16 vCPUs, summing to 72 min.", "r²SCAN single point, 34 runs (12 atoms): from 13 s to 30 s (both of those: 144 k-points) on 4 vCPUs, summing to 11 min.", "Together these used 20 vCPU-hours."]}}